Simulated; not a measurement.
{"formula": "CeYbSe3", "space_group": "Cmcm", "property": "band gap", "method": {"name": "HSE06, without phonons or spin–orbit coupling", "program": "dft", "known_error": "We have no test on such magnets, and in our tests on 44 magnetic insulators of 3d metals HSE06 missed the measured gap by 0.7 eV on average."}, "notes": ["Whether the gap is direct is judged in the zone of the magnetic cell, which is twice as large as the crystal's primitive cell and folds its bands.", "HSE06 with spin–orbit coupling isn't set up here for magnets.", "Spin–orbit coupling, which is left out, splits a partly filled f shell, and may change this gap markedly.", "The remaining notes are on the crystal's structure and ground state.", "r²SCAN leaves the 4f electron of trivalent Ce at the Fermi level, which can make an insulator a metal. A partly filled 4f shell has several states in r²SCAN, and a calculation can end in one that is up to 0.1 eV per atom above the lowest. r²SCAN binds trivalent Yb too weakly, by about 0.6 eV for each Yb atom beyond its usual error, and divalent YbCl₂ by 0.4, in our tests against measurement. It also puts Yb's filled 4f levels too high, which narrows the gap of a compound of divalent Yb or closes it.", "r²SCAN+rVV10 can give a metal moments that are too large, or that the real one lacks, and can choose the wrong order."], "caution": "Some of these results are doubtful; see the notes after them.", "values": {"band_gap_eV": 0.82, "gap_type": "indirect", "least_direct_gap_eV": 1.06, "band_gap_with_spin_orbit_eV": null, "sizes_of_the_largest_moments_within_atomic_spheres_μB": {"Ce": 0.98, "Yb": 0.96}}, "structure": {"cell": {"a": 4.026, "b": 13.192, "c": 9.843}, "sites": [["Ce", "4c", 0, 0.2508, 0.25], ["Yb", "4a", 0, 0, 0], ["Se", "4c", 0, 0.9083, 0.25], ["Se", "8f", 0, 0.3548, 0.5666]], "relaxed_in": "r²SCAN+rVV10", "starting_structure": "a measured one from the Crystallography Open Database"}, "ground_state": {"method": "r²SCAN+rVV10", "program": "dft", "energy_above_hull_meV_per_atom": 11, "band_gap_eV": 0.0, "magnetic_order": "antiferromagnetic"}, "notes_on_the_results": {"notes": ["The moments change markedly in HSE06: one on Yb is 0.96 μB and has turned over, against 0.56 μB in r²SCAN+rVV10.", "HSE06's run for the gap ends with other moments than the ground state's: the net moment per formula unit goes from 0.00 to 1.00 μB.", "The structure was relaxed as a metal's, since r²SCAN+rVV10 leaves it no gap.", "The remaining notes are on the crystal's structure and ground state.", "One compound that might be among its lowest competing phases, Ce₄Yb₁₁Se₂₂ (from the Materials Project, space group C2/m, with 37 atoms in its primitive cell), went uncalculated, so the energy above the hull may be too low.", "In its magnetic order, a distortion strains the crystal by up to 0.2% and shifts atoms by up to 0.02 Å, which is averaged out in the structure that is given.", "With an open 4f shell on Yb, the crystal may really have a gap: in our tests r²SCAN left none in NaYbS₂, to which HSE06 gave 2.2 eV.", "A further run with spin–orbit coupling ended with markedly other moments than the ground state's, which may or may not be the coupling's doing."]}, "run_times": {"this_property": ["HSE06 single point with band energies, with its SCF unconverged, 4 runs (20 atoms, 36 k-points, spin-polarised): from 4.1 min to 6.6 min (both of those: bands at 8 k-points) on 32 vCPUs (AMD EPYC), summing to 21 min.", "PBEsol+U single point, with its SCF unconverged (20 atoms, 6 k-points, spin-polarised): 8.3 min on 4 vCPUs (AMD EPYC).", "PBEsol+U single point, 2 runs (20 atoms, 6 k-points, spin-polarised): 2.6 to 10 min each on 4 vCPUs (AMD EPYC).", "PBEsol+U search for the lowest filling of the orbitals (20 atoms, 6 k-points, spin-polarised, light settings): 10 min on 4 vCPUs (AMD EPYC).", "HSE06 single point with band energies, 2 runs (20 atoms, 36 k-points, spin-polarised): 5.8 h (bands at 10 k-points) and 6.7 h (bands at 8 k-points) on 32 vCPUs (AMD EPYC).", "Together these used 412 vCPU-hours."]}}